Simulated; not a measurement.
{"formula": "SrPdIn2", "space_group": "Cmcm", "property": "surface energy and work function", "of": {"face": "(0 1 0)", "termination": "Sr, with 2 In at 1.04 Å beneath it as cut"}, "method": {"name": "r²SCAN on a slab", "program": "dft", "known_error": "In our r²SCAN tests, work functions were 0.2 eV too low on average and up to 0.7 (37 faces of 16 crystals), and five elements' mean surface energies within 21% of measurement; compounds' are untested."}, "notes": ["The surface stress is rough: in our test on one face of a metal, it went from 0.8 to 1.9 N/m with the mesh and the thickness.", "The cut breaks 22.3 Sr–In (3.61 Å), 5.6 In–In (3.50 Å) and 5.6 Sr–Pd (3.07 Å) bonds per nm², for the two new faces together.", "The slab is bare and stoichiometric. A learned potential (PET-OMat) chose its cut and starting positions, from which r²SCAN relaxed it. A reconstruction may have been missed, and no other thickness was tried."], "values": {"surface_energy_J_per_m2": 0.66, "work_function_eV": 2.62, "tensile_surface_stress_averaged_over_directions_N_per_m": 0.4, "outer_atoms_move_out_from_slab_middle_A": {"Sr": -0.2}}, "structure": {"cell": {"a": 4.53, "b": 11.004, "c": 7.934}, "sites": [["Sr", "4c", 0, 0.0592, 0.25], ["Pd", "4c", 0, 0.78, 0.25], ["In", "8f", 0, 0.3461, 0.0548]], "relaxed_in": "r²SCAN", "starting_structure": "a calculated one from the Materials Project", "slab": {"atoms": 24, "thickness_A": 16.5, "surface_cell": {"a": 4.53, "b": 7.93, "gamma": 90.0}}}, "ground_state": {"method": "r²SCAN", "program": "dft", "energy_above_hull_meV_per_atom": 0, "magnetic_order": "none"}, "run_times": {"this_property": ["The learned potential PET-OMat, first guess at the structure, which DFT may not use (8 atoms): 8 s on 4 vCPUs (AMD EPYC).", "The learned potential PET-OMat, screening and relaxations of candidate slabs, 3 runs (at most 112 atoms): from 22 s (1 face) to 2.2 min (14 faces) on 16 vCPUs, summing to 3.0 min.", "r²SCAN relaxation in a fixed cell, 5 runs (cell with vacuum): from 19 s (16 atoms, 64 k-points, 4 steps) to 86 s (32 atoms, 32 k-points, 4 steps) on 16 vCPUs (AMD EPYC), summing to 4.2 min.", "r²SCAN single point, 9 runs: from 12 s (8 atoms, 1,008 k-points) to 89 s (32 atoms, 60 k-points, cell with vacuum) on 16 vCPUs (AMD EPYC), summing to 5.9 min.", "Together these used 3.5 vCPU-hours.", "These runs were for 5 cuts of its faces together."]}}